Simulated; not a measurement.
{"formula": "Cu2Ga2TeS3", "space_group": "C2", "property": "point defect", "of": {"defect": "Mg on Ga's site"}, "method": {"name": "HSE06 supercell at one k-point, with the atoms held where r²SCAN left them after a search in PBEsol, and corrected for its size", "program": "VASP 6.6.1, with our DFT code for the band gap and the permittivities, and pydefect 0.10.1 for the correction"}, "notes": ["Charges from +1 to −1 were calculated, in a supercell of 48 atoms whose images lie 10.3 Å apart. There, at one mean-value k-point, away from Γ, VASP relaxed eight defect structures with PBEsol, and then, with r²SCAN, the best at each charge that the defect held. A relaxation stops, often at its first step in the second functional, once it is predicted to gain under 4 meV more in the first or 8 meV in the second, and that gain is counted. One that runs out of steps may have up to 50 meV left. The size correction (after Kumagai and Oba) uses a static permittivity of 10.7 to 11.6 by axis.", "Only the nearest neighbours are listed, so longer bonds may be left out.", "A shallow level's depth isn't the hybrid's own, since the model takes its mass and permittivity from the study in r²SCAN.", "The remaining notes are on the crystal's structure and ground state.", "r²SCAN puts Cu's and Ag's filled d levels too high, so such a compound's gap is typically 0.6 to 1.1 eV too narrow, and can close."], "caution": "Some of these results are doubtful; see the notes after them.", "values": {"host_band_gap_eV": 1.77, "stable_charges": [0, -1], "transition_levels": [{"charges": "0/-1", "above_valence_band_eV": 0.05, "below_conduction_band_eV": 1.72, "kind": "shallow acceptor"}]}, "structure": {"cell": {"a": 12.141, "b": 5.484, "c": 5.513, "beta": 116.31}, "sites": [["Cu", "4c", 0.1382, 0, 0.8629], ["Ga", "4c", 0.1301, 0.5417, 0.3961], ["Te", "2a", 0, 0.2593, 0], ["S", "2b", 0, 0.78, 0.5], ["S", "4c", 0.25, 0.2769, 0.746]], "relaxed_in": "r²SCAN", "starting_structure": "a calculated one from the Open Quantum Materials Database"}, "ground_state": {"method": "r²SCAN", "program": "our DFT code", "energy_above_hull_meV_per_atom": 42, "magnetic_order": "none"}, "notes_on_the_results": {"notes": ["VASP then ran HSE06 on two of the defect's structures and on the perfect cell, with the atoms held. Those are the states that were stable in r²SCAN or might become so, and the hybrid hasn't tested any other charge. The valence-band top is the perfect cell's highest level, moved by r²SCAN's step from its k-point to the true top, and the gap of 1.8 eV is HSE06's by our DFT code. These values leave out spin–orbit coupling, which narrows the ground state's gap by 0.02 eV.", "As the Fermi level rises through the gap, the defect's charge goes from 0 to −1. (0/−1) is shallow: no deeper state of its hole was found, and a hydrogen-like model with a calculated band mass of 0.49 free-electron masses binds it by roughly 0.054 eV. No positive state was found to be stable in the gap.", "Counting from the valence-band top, the study from r²SCAN's energies, in the same gap, has (0/−1) shallow, about 0.054 eV from the valence-band top by a hydrogen-like model.", "At a charge of −1, it has 3 S at 2.40 to 2.42 Å and 1 Te at 2.71 Å, where Ga had 3 S at 2.31 to 2.34 Å and 1 Te at 2.57 Å.", "In HSE06 some of the charge is in a band at a charge of 0, so that state is left out.", "These further numbers aren't settled. A state at a charge of 0 isn't counted, since some of the charge is in a band. If it is counted, then by HSE06's own states, at 0 and −1, (0/−1) lies 0.12 eV above the valence-band top. The energy of so spread a hole depends on the cell. At its one k-point, the perfect crystal's highest filled level lies 0.23 eV below the valence-band top, and the hole gains up to 0.13 eV by exchange with itself."], "on_the_method": {"known_error": "Only two deep acceptors' levels were checked, which were 0.06 and 0.13 eV deeper than measured."}}, "run_times": {"this_property": ["Our DFT code, r²SCAN single point (8 atoms, 60 k-points): 8 s on 4 vCPUs (AMD EPYC).", "Our DFT code, HSE06 single point with band energies (8 atoms, 5×5×5 k-mesh, bands at 3 k-points): 2.5 min on 16 vCPUs (AMD EPYC).", "Our DFT code, r²SCAN single point with band energies (8 atoms, 128 k-points, bands at 4 k-points): 13 s on 4 vCPUs (AMD EPYC).", "Our DFT code, r²SCAN DFPT Γ-point phonons, permittivity and Born charges with their ground state (8 atoms, 128 k-points, 432-point k-mesh for the density and further k-points of its own for the field's response): 2.4 min on 16 vCPUs (AMD EPYC).", "pydefect, finite-size charge corrections, 8 runs: 2 s each on 4 vCPUs (AMD EPYC), summing to 16 s.", "Its runs, timed or not, include those on the perfect crystal, and the semilocal search for the defect's structures."]}}